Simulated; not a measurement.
{"formula": "Sc4Au3Ga", "space_group": "R-3m", "property": "relaxed structure and formation energy", "method": {"name": "r²SCAN", "program": "our DFT code", "known_error": "On alloys and other crystals with few anions or none in our tests, it missed measured formation enthalpies by 0.05 eV per atom and volumes by 1.5% on average. Its competing phases and elements may have used any of our builds. Put on one zero, their energies agreed within 0.13 meV per atom in nine of ten, but about one magnetic run in fifty ended in another state."}, "notes": ["A learned potential took the relaxation's first steps, and DFT finished it. No distortion of lower symmetry was looked for, except any that an order of spins or orbitals brings, so the crystal may be unstable against one.", "The values with spin–orbit coupling rest on a further run, with no atom moved. All the others leave it out. In our tests on six compounds, our DFT code and VASP differed by 0.01 eV per atom on average in the coupling's effect on the formation energy.", "The hull is built from a list of measured and predicted phases of these elements, in the same method. Most of those were relaxed by a learned potential and then loosely by DFT, which in a few left the potential's cell as it was.", "In our tests the cohesive energies of 22 transition metals missed by 0.4 eV per atom on average, and a compound carries its elements' errors in proportion.", "The states at the Fermi level are averaged over about 0.1 eV.", "A label such as Sc1 counts that element's sites, in the structure's order.", "The formation energy is relative to hcp Sc (ferromagnetic in r²SCAN, unlike the real metal; the moments lower that metal by about 40 meV per Sc atom), fcc Au and α-Ga.", "Our list of phases has no other structure of this formula, so none was compared."], "structure": {"cell": {"a": 4.773, "c": 23.452}, "sites": [["Sc", "6c", 0, 0, 0.1235], ["Sc", "6c", 0, 0, 0.3742], ["Au", "3a", 0, 0, 0], ["Au", "6c", 0, 0, 0.244], ["Ga", "3b", 0, 0, 0.5]], "relaxed_in": "r²SCAN", "before_relaxation": {"source": "a calculated one from the Alexandria database", "space_group": "R-3m", "cell": {"a": 4.804, "c": 23.599}, "sites": [["Sc", "6c", 0, 0, 0.1239], ["Sc", "6c", 0, 0, 0.3745], ["Au", "3a", 0, 0, 0], ["Au", "6c", 0, 0, 0.2451], ["Ga", "3b", 0, 0, 0.5]]}}, "values": {"formation_energy_eV_per_atom": -0.806, "energy_above_hull_meV_per_atom": 10, "cohesive_energy_eV_per_atom": 4.46, "band_gap_eV": 0.0, "states_at_fermi_level_per_eV_per_atom": 0.61, "unenhanced_sommerfeld_coefficient_mJ_per_K2_per_mol_of_atoms": 1.43, "density_g_per_cm3": 9.05, "volume_Å3_per_atom": 19.28, "magnetic_order": "none", "formation_energy_with_spin_orbit_eV_per_atom": -0.832, "band_gap_with_spin_orbit_eV": 0.0, "states_at_fermi_level_with_spin_orbit_per_eV_per_atom": 0.59, "dimensions_of_bonding": 3, "is_polar": false, "nearest_neighbours_Å": {"Sc–Au": 2.83, "Sc–Ga": 2.94}, "neighbours": {"Sc1": "5 Au (1 at 2.83, 3 at 2.87 and 1 at 2.90 Å), 3 Ga at 2.94 Å and 6 Sc (3 at 3.37 and 3 at 3.42 Å)", "Sc2": "7 Au (3 at 2.92, 3 at 2.98 and 1 at 3.05 Å), 1 Ga at 2.95 Å and 6 Sc (3 at 3.36 and 3 at 3.37 Å)", "Au1": "8 Sc (2 at 2.90 and 6 at 2.92 Å) and 6 Au at 3.46 Å", "Au2": "8 Sc at 2.83 to 3.05 Å, 3 Ga at 3.30 Å and 3 Au at 3.46 Å", "Ga": "8 Sc (6 at 2.94 and 2 at 2.95 Å) and 6 Au at 3.30 Å"}, "lowest_mixture_of_other_formulas": [{"formula": "ScAu", "space_group": "Cmcm", "share_of_atoms": 0.75, "formation_energy_eV_per_atom": -0.86, "structure_is_by_analogy": true}, {"formula": "ScGa", "space_group": "Cmcm", "share_of_atoms": 0.25, "formation_energy_eV_per_atom": -0.683, "structure_is_from": "the Materials Project"}], "energy_above_that_mixture_meV_per_atom": 10}, "notes_on_the_results": {"notes": ["The ScAu in the mixture lies 5 meV per atom below a measured form, which is in space group Pm-3m (COD 1510291).", "The relaxed crystal is itself among the listed phases, one from Alexandria.", "No lower state came from starting with parallel or opposed spins."]}, "run_times": {"relaxation_and_ground_state": ["The learned potential PET-MAD, first guess at the structure, which DFT may not use (8 atoms): 15 s on 4 vCPUs (AMD EPYC).", "Our DFT code, r²SCAN single point, 10 runs: from 6 s (8 atoms, 242 k-points, light settings) to 22 s (16 atoms, 121 k-points, spin-polarised, light settings) on 4 vCPUs, summing to 2.2 min.", "Our DFT code, r²SCAN single point, 2 runs (16 atoms, 128 k-points, spin-polarised, light settings): 17 s each on 16 vCPUs (AMD EPYC).", "Our DFT code, r²SCAN relaxation (8 atoms, 256 k-points, 4 steps): 15 s on 4 vCPUs (AMD EPYC).", "Our DFT code, r²SCAN single point with band energies (8 atoms, 256 k-points, bands at 154 k-points): 16 s on 4 vCPUs (AMD EPYC).", "Our DFT code, r²SCAN single point with density of states (8 atoms, 108 k-points, 864-point k-mesh for the density of states): 12 s on 4 vCPUs (AMD EPYC).", "Our DFT code, r²SCAN+SOC single point with density of states (8 atoms, 108 k-points, 864-point k-mesh for the density of states): 15 s on 16 vCPUs (AMD EPYC).", "Together these used 26 vCPU-minutes."]}}